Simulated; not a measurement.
{"material": "ZrCu₅ on ZnO(10-10)", "family": "contacts to zinc oxide and gallium oxide", "design": {"semiconductor": "ZnO", "face": "(10-10)", "contact": "ZrCu5"}, "name": "ZrCu₅ on ZnO(10-10)", "semiconductor": "ZnO", "semiconductor_face": "(10-10)", "contact": "ZrCu5", "contact_structure": "relaxed from COD 1524372", "contact_space_group": "F-43m", "spin": "none, so any magnetic order is left out", "terminating_element": null, "segregated_element": null, "method": "Periodic cells of alternating semiconductor and contact, each with two interfaces and its own orientation of the contact, which takes the strain. The learned potential PET-MAD chose each cell's endings and arrangement. Our DFT code then relaxed all but the semiconductor's middle in r²SCAN (PAW, 480 eV). A barrier joins r²SCAN's Fermi level to the bulk's HSE06 band edges through the electrostatic potential in that middle, with spin–orbit coupling in the valence edge. It and the interface energy are means of the cell's two interfaces. The interface energy is against the bulk semiconductor and the strained contact, whose strain energy is the learned potential's, at the chemical potentials given, which are in the middle of any range that is left free, and against the pure element for any added atoms. That with no reservoir has each cell at the potentials that favour it least, of those that the two crystals allow. A relaxation has settled once its forces are under 0.12 eV/Å and the next step promises under 0.03 eV, or once they are under 0.35 eV/Å and two steps have gained under 0.03 eV.", "check_against_measurements": {"summary": "This method failed its comparison with measurements on such contacts. Against published electron barriers of 28 contacts on ZnO and β-Ga₂O₃, it was 0.57 eV off (root mean square), and 0.28 eV too low on average. The difference between two contacts was 0.75 eV off, which is worse than the 0.25 eV of predicting none, as it makes barriers vary with the metal far more than measured ones do. Compounds and interface energies are unchecked. That comparison came before the search was made to favour stoichiometric faces, and a rerun of most of its cases was still worse than predicting none. The calculated gaps of ZnO and β-Ga₂O₃ are only 2.50 and 4.19 eV, against a measured 3.35 (as quoted in Allen's thesis, University of Canterbury, 2008) and 4.88 (as quoted by Mock et al., Physical Review B 96, 245205, 2017), so hole barriers are probably too low. So these values are this method's, and aren't known to be a real contact's.", "properties": {}}, "notes": ["every interface is clean and at 0 K; the search lets the outer 3 to 4 Å of each crystal mix, which for a reactive metal can take up most or all of the contact, as that may be only 11 Å thick", "the search is short and can miss the lowest arrangement, and the barriers have no image lowering or band bending", "the k-mesh is shifted to leave out the zone's centre, so states at a band's very edge aren't sampled; a negative barrier means that the Fermi level lies in the band, and its size is rough", "VASP supplied the band edges' small steps from the k-mesh to the true extrema, and the spin–orbit shift", "in choosing the cells, any more or less O than a stoichiometric face has was priced at whichever end of the semiconductor's range of chemical potentials favours it least"], "caution": "Some of these results are doubtful; see the notes after them.", "electron_barrier_eV": -0.21, "hole_barrier_eV": 2.71, "hse06_band_gap_eV": 2.5, "interface_energy_J_per_m2": -0.49, "interface_energy_with_no_reservoir_J_per_m2": 0.15, "values_are": "means over the cells", "cells_without_a_result": 0, "barrier_standard_error_eV": 0.27, "barrier_standard_error_is": "from the 0.27 eV by which such a contact's cells usually scatter", "chemical_potentials_against_the_elements_eV": {"Zn": -1.64, "O": -1.64, "Zr": -0.41, "Cu": -0.08}, "cells": [{"contact_face": "(100)", "contact_strains_percent": [2.1, -5.1], "area_angstrom2": 67.7, "formula": "Cu59O73Zn71Zr17", "electron_barrier_eV": -0.21, "hole_barrier_eV": 2.71, "interface_energy_J_per_m2": -0.49, "rough_electron_barriers_at_the_semiconductors_upper_and_lower_faces_from_the_field_in_its_middle_eV": [-0.46, 0.05], "k_mesh": [4, 4, 1], "largest_force_eV_per_angstrom": 0.074, "relaxation_settled": true, "thickest_mixed_layer_angstrom": 2.0, "contact_atoms": 76, "contact_atoms_over_3.6_angstrom_from_the_semiconductors": 47, "structure_from_the_learned_potential": {"lattice_angstrom": [[-6.478, 0.0, 0.0], [-3.239, -10.451, 0.0], [-0.155, -2.561, 40.81]], "species": ["Cu", "Cu", "Cu", "Cu", "Cu", "Cu", "Cu", "Cu", "Cu", "Cu", "Cu", "Cu", "Cu", "Cu", "Zr", "Zr", "Zr", "O", "Zn", "O", "O", "Zn", "O", "Zn", "Zn", "O", "O", "Zn", "O", "Zn", "Zn", "O", "O", "Zn", "O", "O", "Zn", "O", "Zn", "O", "Zn", "Zn", "O", "O", "O", "Zn", "Zn", "Zn", "Zn", "O", "O", "O", "O", "O", "Zn", "Zn", "Zn", "Zn", "Zn", "O", "Zn", "O", "Zn", "O", "Zn", "O", "Zn", "O", "Zn", "O", "Zn", "O", "Zn", "O", "Zn", "O", "Zn", "O", "Zn", "O", "Zn", "O", "Zn", "O", "Zn", "O", "Zn", "O", "Zn", "O", "Zn", "O", "Zn", "O", "Zn", "O", "Zn", "O", "Zn", "O", "Zn", "O", "Zn", "O", "Zn", "O", "Zn", "O", "Zn", "O", "Zn", "O", "Zn", "O", "Zn", "O", "Zn", "O", "Zn", "O", "Zn", "O", "Zn", "Zn", "Zn", "Zn", "O", "O", "O", "O", "O", "Zn", "Zn", "Zn", "Zn", "O", "O", "O", "Zn", "O", "O", "O", "Zn", "Zn", "Zn", "O", "Zn", "Zn", "Zn", "O", "O", "O", "O", "Zn", "Zr", "O", "O", "O", "Zr", "O", "Zn", "Zr", "Zn", "Zr", "Zr", "Zn", "Cu", "Cu", "Cu", "Cu", "Cu", "Cu", "Cu", "Cu", "Cu", "Cu", "Cu", "Cu", "Cu", "Cu", "Cu", "Zr", "Zr", "Zr", "Cu", "Cu", "Cu", "Cu", "Cu", "Cu", "Cu", "Cu", "Cu", "Cu", "Cu", "Cu", "Cu", "Cu", "Cu", "Zr", "Zr", "Zr", "Cu", "Cu", "Cu", "Cu", "Cu", "Cu", "Cu", "Cu", "Cu", "Cu", "Cu", "Cu", "Cu", "Cu", "Cu", "Zr", "Zr", "Zr"], "cartesian_positions_angstrom": [[-3.861, -8.7, -15.897], [-5.323, -6.734, -15.891], [-3.828, -1.661, -15.88], [-6.997, -5.057, -15.857], [-8.684, -10.404, -15.69], [-2.112, -3.318, -15.783], [-4.621, -4.26, -15.426], [-1.398, -0.813, -15.388], [-7.913, -7.796, -15.314], [-5.762, -8.383, -14.296], [-5.921, -2.05, -14.213], [-2.396, -5.109, -14.121], [-3.511, -7.217, -14.072], [-3.466, -2.877, -13.808], [-3.488, -0.271, -13.355], [-3.456, -9.96, -13.285], [-6.162, -5.317, -13.21], [-6.406, -7.243, -12.687], [-1.431, -2.591, -12.462], [-7.827, -4.679, -12.268], [-8.187, -9.866, -12.203], [-8.334, -7.618, -12.241], [-5.133, -10.153, -12.175], [-5.033, -2.598, -12.033], [-4.54, -7.622, -11.943], [-4.921, -4.621, -11.891], [-1.577, -2.104, -10.435], [-8.085, -5.233, -10.34], [-8.14, -7.236, -10.314], [-1.669, -0.157, -10.182], [-4.885, -0.057, -10.182], [-4.85, -2.014, -10.204], [-4.846, -7.238, -10.115], [-4.839, -5.256, -10.051], [-3.288, -9.869, -9.377], [-6.5, -9.856, -9.36], [-3.173, -2.667, -9.369], [-3.163, -4.634, -9.319], [-6.536, -7.862, -9.343], [-6.52, -4.644, -9.298], [-6.512, -2.679, -9.319], [-3.198, -7.883, -9.258], [-3.22, -2.004, -7.519], [-6.483, -1.998, -7.491], [-6.494, -7.245, -7.481], [-6.492, -0.028, -7.441], [-3.246, -0.028, -7.441], [-3.213, -5.249, -7.421], [-6.493, -5.265, -7.413], [-3.229, -7.23, -7.436], [-8.107, -9.845, -6.552], [-4.868, -9.832, -6.551], [-4.853, -4.608, -6.552], [-1.614, -4.596, -6.511], [-4.846, -2.626, -6.556], [-4.872, -7.848, -6.527], [-1.619, -2.622, -6.523], [-8.09, -7.865, -6.501], [-1.62, -5.226, -4.637], [-8.095, -7.204, -4.667], [-4.858, -5.219, -4.658], [-4.86, -7.202, -4.679], [-8.098, -10.458, -4.652], [-4.856, -1.986, -4.697], [-4.858, -10.445, -4.655], [-1.62, -1.972, -4.679], [-3.239, -7.831, -3.74], [-3.239, -9.811, -3.74], [-6.478, -7.831, -3.74], [-6.478, -9.811, -3.74], [-6.478, -2.605, -3.74], [-6.478, -4.585, -3.74], [-3.239, -2.605, -3.74], [-3.239, -4.585, -3.74], [-6.478, -5.218, -1.87], [-6.478, -7.198, -1.87], [-3.239, -5.218, -1.87], [-3.239, -7.198, -1.87], [-6.478, -10.444, -1.87], [-3.239, -1.973, -1.87], [-3.239, -10.444, -1.87], [-6.478, -1.973, -1.87], [-8.097, -7.831, -0.935], [-8.097, -9.811, -0.935], [-4.858, -7.831, -0.935], [-4.858, -9.811, -0.935], [-4.858, -2.605, -0.935], [-4.858, -4.585, -0.935], [-1.619, -2.605, -0.935], [-1.619, -4.585, -0.935], [-4.858, -5.218, 0.935], [-4.858, -7.198, 0.935], [-1.619, -5.218, 0.935], [-8.097, -7.198, 0.935], [-4.858, -10.444, 0.935], [-1.619, -1.973, 0.935], [-8.097, -10.444, 0.935], [-4.858, -1.973, 0.935], [-6.478, -7.831, 1.87], [-6.478, -9.811, 1.87], [-3.239, -7.831, 1.87], [-3.239, -9.811, 1.87], [-3.239, -2.605, 1.87], [-3.239, -4.585, 1.87], [-6.478, -2.605, 1.87], [-6.478, -4.585, 1.87], [-3.239, -5.218, 3.74], [-3.239, -7.198, 3.74], [-6.478, -5.218, 3.74], [-6.478, -7.198, 3.74], [-3.239, -10.444, 3.74], [-6.478, -1.973, 3.74], [-6.478, -10.444, 3.74], [-3.239, -1.973, 3.74], [-4.857, -7.854, 4.612], [-4.86, -9.83, 4.716], [-8.097, -7.863, 4.604], [-8.1, -9.84, 4.727], [-1.623, -2.61, 4.636], [-1.631, -4.586, 4.681], [-4.857, -2.601, 4.651], [-4.842, -4.579, 4.676], [-4.759, -5.26, 6.488], [-1.672, -5.259, 6.499], [-1.631, -0.017, 6.559], [-4.893, -0.024, 6.577], [-8.076, -7.235, 6.498], [-4.831, -7.238, 6.517], [-1.675, -1.993, 6.556], [-4.85, -2.002, 6.591], [-6.451, -4.568, 7.253], [-6.463, -7.96, 7.312], [-3.205, -7.934, 7.347], [-6.52, -2.603, 7.401], [-3.247, -2.66, 7.45], [-6.498, -9.922, 7.57], [-3.27, -9.897, 7.582], [-3.22, -4.604, 7.614], [-6.391, -5.378, 8.925], [-3.115, -7.197, 9.19], [-6.425, -7.308, 9.212], [-6.613, -2.099, 9.326], [-3.274, -0.024, 9.442], [-0.119, -0.11, 9.478], [-3.131, -5.259, 9.505], [-3.251, -2.019, 9.879], [-4.726, -7.822, 9.937], [-8.056, -7.938, 10.068], [-5.039, -2.926, 10.089], [-7.768, -4.946, 10.226], [-4.989, -4.89, 10.307], [-8.187, -9.869, 10.351], [-4.937, -9.681, 10.379], [-1.463, -2.995, 10.48], [-6.336, -5.752, 11.825], [-7.882, -7.091, 11.892], [-4.672, -7.291, 11.957], [-5.297, -2.265, 11.972], [-3.326, -1.79, 12.144], [-1.431, -0.889, 12.27], [-8.255, -9.773, 12.351], [-4.964, -9.366, 12.598], [-2.109, -4.072, 12.812], [-2.985, -6.797, 13.188], [-6.555, -1.823, 13.498], [-4.368, -4.413, 13.808], [-7.114, -8.325, 13.985], [-3.914, -0.35, 14.313], [-9.396, -9.288, 14.445], [-6.9, -4.352, 14.413], [-5.77, -6.362, 14.487], [-2.716, -2.467, 14.636], [-5.13, -8.338, 15.456], [-1.566, -0.233, 15.493], [-8.018, -6.85, 15.643], [-4.92, -3.114, 15.686], [-2.41, -4.434, 15.937], [-5.649, -0.725, 16.074], [-3.992, -6.201, 16.104], [-7.235, -9.357, 16.2], [-7.298, -2.573, 16.213], [-3.232, -1.531, 17.148], [-3.112, -8.626, 17.157], [-6.368, -5.089, 17.079], [-5.572, -9.452, 17.892], [-2.364, -5.999, 17.906], [-5.628, -2.484, 17.976], [-7.024, -7.644, 17.887], [-3.883, -4.207, 17.848], [-0.696, -0.758, 17.952], [-8.004, -10.313, 18.902], [-4.717, -6.827, 18.857], [-1.514, -3.332, 18.824], [-3.914, -9.457, 19.686], [-7.146, -5.959, 19.64], [-3.916, -2.486, 19.678], [-8.773, -7.719, 19.661], [-5.552, -4.226, 19.645], [-2.354, -0.712, 19.697], [-6.372, -1.598, 20.569], [-6.347, -8.575, 20.546], [-3.115, -5.089, 20.506], [-8.803, -9.449, 21.445], [-5.551, -5.962, 21.374], [-2.337, -2.484, 21.419], [-3.884, -7.699, 21.403], [-7.153, -4.216, 21.376], [-3.916, -0.741, 21.453], [-4.743, -10.318, 22.312], [-7.974, -6.841, 22.203], [-4.741, -3.347, 22.218], [-7.133, -9.456, 23.197], [-3.854, -5.982, 23.124], [-7.114, -2.509, 23.138], [-5.594, -7.677, 23.092], [-2.359, -4.212, 23.136], [-5.6, -0.736, 23.188], [-3.178, -1.638, 24.059], [-3.086, -8.537, 24.08], [-6.357, -5.076, 23.902]]}, "structure_relaxed_in_r2scan": {"lattice_angstrom": [[-6.478, 0.0, 0.0], [-3.239, -10.451, 0.0], [-0.205, -2.57, 40.799]], "species": ["Cu", "Cu", "Cu", "Cu", "Cu", "Cu", "Cu", "Cu", "Cu", "Cu", "Cu", "Cu", "Cu", "Cu", "Zr", "Zr", "Zr", "O", "Zn", "O", "O", "Zn", "O", "Zn", "Zn", "O", "O", "Zn", "O", "Zn", "Zn", "O", "O", "Zn", "O", "O", "Zn", "O", "Zn", "O", "Zn", "Zn", "O", "O", "O", "Zn", "Zn", "Zn", "Zn", "O", "O", "O", "O", "O", "Zn", "Zn", "Zn", "Zn", "Zn", "O", "Zn", "O", "Zn", "O", "Zn", "O", "Zn", "O", "Zn", "O", "Zn", "O", "Zn", "O", "Zn", "O", "Zn", "O", "Zn", "O", "Zn", "O", "Zn", "O", "Zn", "O", "Zn", "O", "Zn", "O", "Zn", "O", "Zn", "O", "Zn", "O", "Zn", "O", "Zn", "O", "Zn", "O", "Zn", "O", "Zn", "O", "Zn", "O", "Zn", "O", "Zn", "O", "Zn", "O", "Zn", "O", "Zn", "O", "Zn", "O", "Zn", "O", "Zn", "Zn", "Zn", "Zn", "O", "O", "O", "O", "O", "Zn", "Zn", "Zn", "Zn", "O", "O", "O", "Zn", "O", "O", "O", "Zn", "Zn", "Zn", "O", "Zn", "Zn", "Zn", "O", "O", "O", "O", "Zn", "Zr", "O", "O", "O", "Zr", "O", "Zn", "Zr", "Zn", "Zr", "Zr", "Zn", "Cu", "Cu", "Cu", "Cu", "Cu", "Cu", "Cu", "Cu", "Cu", "Cu", "Cu", "Cu", "Cu", "Cu", "Cu", "Zr", "Zr", "Zr", "Cu", "Cu", "Cu", "Cu", "Cu", "Cu", "Cu", "Cu", "Cu", "Cu", "Cu", "Cu", "Cu", "Cu", "Cu", "Zr", "Zr", "Zr", "Cu", "Cu", "Cu", "Cu", "Cu", "Cu", "Cu", "Cu", "Cu", "Cu", "Cu", "Cu", "Cu", "Cu", "Cu", "Zr", "Zr", "Zr"], "cartesian_positions_angstrom": [[-3.852, -8.669, -15.879], [-5.306, -6.691, -15.836], [-3.798, -1.641, -15.897], [-6.973, -5.011, -15.862], [-8.645, -10.397, -15.702], [-2.066, -3.266, -15.718], [-4.584, -4.246, -15.424], [-1.359, -0.805, -15.394], [-7.903, -7.84, -15.285], [-5.715, -8.362, -14.285], [-5.926, -2.04, -14.226], [-2.413, -5.072, -14.111], [-3.479, -7.18, -14.07], [-3.514, -2.857, -13.804], [-3.451, -0.282, -13.371], [-3.421, -9.899, -13.331], [-6.186, -5.3, -13.212], [-6.424, -7.204, -12.648], [-1.456, -2.552, -12.485], [-7.844, -4.645, -12.265], [-8.149, -9.876, -12.183], [-8.351, -7.604, -12.261], [-5.102, -10.105, -12.169], [-5.076, -2.592, -12.037], [-4.566, -7.647, -11.968], [-4.936, -4.601, -11.892], [-1.599, -2.079, -10.397], [-8.097, -5.213, -10.363], [-8.149, -7.215, -10.307], [-1.671, -0.128, -10.218], [-4.89, -0.035, -10.233], [-4.88, -1.998, -10.198], [-4.852, -7.234, -10.122], [-4.85, -5.256, -10.075], [-3.288, -9.86, -9.369], [-6.509, -9.844, -9.356], [-3.199, -2.65, -9.395], [-3.178, -4.622, -9.318], [-6.545, -7.853, -9.365], [-6.529, -4.634, -9.291], [-6.53, -2.665, -9.328], [-3.205, -7.873, -9.274], [-3.23, -2.002, -7.511], [-6.491, -1.997, -7.475], [-6.5, -7.241, -7.477], [-6.495, -0.026, -7.466], [-3.252, -0.025, -7.468], [-3.215, -5.244, -7.444], [-6.501, -5.261, -7.431], [-3.232, -7.226, -7.43], [-8.111, -9.844, -6.548], [-4.872, -9.83, -6.55], [-4.857, -4.609, -6.55], [-1.621, -4.596, -6.506], [-4.853, -2.626, -6.564], [-4.876, -7.847, -6.539], [-1.63, -2.62, -6.532], [-8.094, -7.865, -6.51], [-1.62, -5.228, -4.646], [-8.096, -7.206, -4.662], [-4.858, -5.22, -4.669], [-4.86, -7.203, -4.676], [-8.098, -10.459, -4.664], [-4.857, -1.987, -4.691], [-4.859, -10.445, -4.668], [-1.62, -1.972, -4.672], [-3.239, -7.831, -3.74], [-3.239, -9.811, -3.74], [-6.478, -7.831, -3.74], [-6.478, -9.811, -3.74], [-6.478, -2.605, -3.74], [-6.478, -4.585, -3.74], [-3.239, -2.605, -3.74], [-3.239, -4.585, -3.74], [-6.478, -5.218, -1.87], [-6.478, -7.198, -1.87], [-3.239, -5.218, -1.87], [-3.239, -7.198, -1.87], [-6.478, -10.444, -1.87], [-3.239, -1.973, -1.87], [-3.239, -10.444, -1.87], [-6.478, -1.973, -1.87], [-8.097, -7.831, -0.935], [-8.097, -9.811, -0.935], [-4.858, -7.831, -0.935], [-4.858, -9.811, -0.935], [-4.858, -2.605, -0.935], [-4.858, -4.585, -0.935], [-1.619, -2.605, -0.935], [-1.619, -4.585, -0.935], [-4.858, -5.218, 0.935], [-4.858, -7.198, 0.935], [-1.619, -5.218, 0.935], [-8.097, -7.198, 0.935], [-4.858, -10.444, 0.935], [-1.619, -1.973, 0.935], [-8.097, -10.444, 0.935], [-4.858, -1.973, 0.935], [-6.478, -7.831, 1.87], [-6.478, -9.811, 1.87], [-3.239, -7.831, 1.87], [-3.239, -9.811, 1.87], [-3.239, -2.605, 1.87], [-3.239, -4.585, 1.87], [-6.478, -2.605, 1.87], [-6.478, -4.585, 1.87], [-3.239, -5.218, 3.74], [-3.239, -7.198, 3.74], [-6.478, -5.218, 3.74], [-6.478, -7.198, 3.74], [-3.239, -10.444, 3.74], [-6.478, -1.973, 3.74], [-6.478, -10.444, 3.74], [-3.239, -1.973, 3.74], [-4.857, -7.848, 4.63], [-4.86, -9.826, 4.706], [-8.096, -7.857, 4.623], [-8.1, -9.836, 4.718], [-1.629, -2.604, 4.669], [-1.63, -4.582, 4.663], [-4.852, -2.592, 4.689], [-4.844, -4.573, 4.656], [-4.752, -5.223, 6.493], [-1.688, -5.228, 6.507], [-1.638, -0.023, 6.566], [-4.891, -0.029, 6.586], [-8.078, -7.214, 6.494], [-4.833, -7.211, 6.506], [-1.7, -1.993, 6.566], [-4.845, -2.0, 6.604], [-6.455, -4.558, 7.242], [-6.461, -7.935, 7.322], [-3.211, -7.923, 7.343], [-6.529, -2.59, 7.415], [-3.25, -2.596, 7.612], [-6.499, -9.895, 7.564], [-3.274, -9.888, 7.583], [-3.226, -4.577, 7.608], [-6.41, -5.338, 8.935], [-3.136, -7.178, 9.169], [-6.423, -7.278, 9.208], [-6.658, -2.094, 9.335], [-3.279, -0.028, 9.45], [-0.115, -0.116, 9.491], [-3.156, -5.243, 9.507], [-3.302, -2.041, 9.676], [-4.731, -7.828, 9.931], [-8.07, -7.92, 10.034], [-5.073, -2.887, 10.136], [-7.793, -4.93, 10.231], [-5.006, -4.857, 10.312], [-8.187, -9.841, 10.346], [-4.936, -9.686, 10.391], [-1.536, -2.988, 10.48], [-6.329, -5.794, 11.823], [-7.905, -7.112, 11.842], [-4.68, -7.297, 11.927], [-5.289, -2.056, 11.925], [-3.294, -1.772, 12.243], [-1.432, -0.863, 12.321], [-8.219, -9.758, 12.35], [-4.937, -9.33, 12.608], [-2.098, -4.112, 12.802], [-2.939, -6.807, 13.208], [-6.512, -1.767, 13.523], [-4.378, -4.434, 13.8], [-7.088, -8.4, 14.041], [-3.917, -0.383, 14.4], [-9.381, -9.31, 14.453], [-6.868, -4.324, 14.392], [-5.794, -6.371, 14.482], [-2.708, -2.511, 14.652], [-5.113, -8.352, 15.457], [-1.568, -0.228, 15.52], [-8.012, -6.899, 15.657], [-4.928, -3.099, 15.66], [-2.377, -4.54, 15.828], [-5.672, -0.721, 16.098], [-4.029, -6.217, 16.124], [-7.245, -9.374, 16.263], [-7.322, -2.603, 16.212], [-3.229, -1.53, 17.152], [-3.11, -8.619, 17.197], [-6.374, -5.07, 17.114], [-5.56, -9.436, 17.904], [-2.368, -6.014, 17.898], [-5.632, -2.488, 17.96], [-6.994, -7.627, 17.899], [-3.837, -4.192, 17.798], [-0.704, -0.78, 17.967], [-8.002, -10.31, 18.89], [-4.706, -6.831, 18.864], [-1.495, -3.34, 18.845], [-3.902, -9.465, 19.702], [-7.142, -5.947, 19.645], [-3.913, -2.482, 19.664], [-8.758, -7.717, 19.668], [-5.53, -4.227, 19.63], [-2.353, -0.708, 19.713], [-6.373, -1.608, 20.566], [-6.34, -8.571, 20.56], [-3.102, -5.086, 20.496], [-8.79, -9.448, 21.454], [-5.536, -5.959, 21.374], [-2.345, -2.489, 21.424], [-3.871, -7.704, 21.412], [-7.139, -4.207, 21.373], [-3.919, -0.748, 21.471], [-4.755, -10.315, 22.286], [-7.956, -6.855, 22.235], [-4.74, -3.352, 22.221], [-7.135, -9.458, 23.226], [-3.831, -5.997, 23.135], [-7.127, -2.503, 23.145], [-5.6, -7.687, 23.09], [-2.364, -4.222, 23.13], [-5.638, -0.729, 23.184], [-3.181, -1.633, 24.036], [-3.107, -8.55, 24.103], [-6.36, -5.096, 23.879]]}}], "notes_on_the_results": {"notes": ["in cell 1 one or more of the contact's atoms have at least four O neighbours, as in their oxide, which the mixed layer's thickness can miss; the barrier is that of this reacted interface", "at electron barriers under 0.37 eV the Fermi level is inside r²SCAN's own conduction band, whose electrons may hold the barrier up", "in its cell the two crystals have mixed, so the interface isn't abrupt: the barrier there is that of the mixed layer found, and not of the contact's own crystal and face, and the interface energy includes the heat of that reaction, as far as this thin cell and short search let it go", "the search could add or remove atoms at the chemical potentials given, as if from a reservoir, and the interface energy includes what that gained; had the two crystals been their only source, with pure elements left over, the same cells would give 0.15 J/m², or less if those elements reacted in turn"]}, "run_times": ["structure search with the learned potential PET-MAD (220 atoms): 1,245 s on 16 vCPUs (AMD EPYC).", "r²SCAN relaxation in our DFT code (220 atoms): 356 s on 16 vCPUs (AMD EPYC).", "r²SCAN single point in our DFT code (220 atoms): 1,555 s on 60 vCPUs (AMD EPYC)."]}